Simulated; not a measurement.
{"formula": "Ag2Mo2O5(SeO3)2", "space_group": "C2/c", "property": "refractive index and optical absorption", "method": {"name": "r²SCAN by independent particles, moved to HSE06's gap, without excitons, local fields, phonons or spin–orbit coupling", "program": "dft", "known_error": "In our tests on 54 crystals with direct gaps over 1.2 eV, it missed the refractive index measured below the gap by 3% on average, while Abbe numbers were about a quarter too high, and absorption near the edge was often only half the measured."}, "notes": ["The onsets share the error of HSE06's gap. In our tests on 25 oxides of early transition metals to which it gave 2 to 4 eV, HSE06 missed the measured gap, mostly an edge of absorption, by 0.4 eV on average, and was usually too wide.", "Coordinates of k are in the reciprocal axes of the conventional cell.", "The remaining notes are on the crystal's structure and ground state.", "r²SCAN puts Cu's and Ag's filled d levels too high, so such a compound's gap is typically 0.8 to 1.5 eV too narrow, and can close."], "caution": "Some of these results are doubtful; see the notes after them.", "values": {"refractive_index_at_long_wavelengths": 2.19, "electronic_permittivity": 4.81, "refractive_index_at_589_nm": 2.29, "refractive_index_at_589_nm_by_polarisation": {"nearly perpendicular to the bc plane": 2.21, "along b": 2.27, "at 9° from c": 2.4}, "birefringence_at_long_wavelengths": 0.174, "birefringence_at_589_nm": 0.193, "abbe_number": 14, "onset_of_direct_absorption_at_1_per_μm_eV": 3.27, "onset_above_band_gap_eV": 0.06, "onset_of_direct_absorption_at_10_per_μm_eV": 3.51, "direct_absorption_at_589_nm_per_μm": 0, "efficiency_of_an_ideal_solar_cell_0.5_μm_thick_by_direct_absorption_percent": 2.4}, "structure": {"cell": {"a": 16.658, "b": 6.52, "c": 9.452, "beta": 115.01}, "sites": [["Ag", "4c", 0.25, 0.25, 0], ["Ag", "4e", 0, 0.7192, 0.25], ["Mo", "8f", 0.102, 0.2173, 0.2252], ["Se", "8f", 0.167, 0.2543, 0.6102], ["O", "4e", 0, 0.1255, 0.25], ["O", "8f", 0.0575, 0.2638, 0.0289], ["O", "8f", 0.1095, 0.4586, 0.3066], ["O", "8f", 0.1224, 0.1036, 0.7059], ["O", "8f", 0.1776, 0.0984, 0.4758], ["O", "8f", 0.227, 0.2384, 0.2369]], "relaxed_in": "r²SCAN", "starting_structure": "a guess, made by putting other elements into another crystal's structure, and relaxing or resizing it with learned potentials"}, "ground_state": {"method": "r²SCAN", "program": "dft", "energy_above_hull_meV_per_atom": 0, "magnetic_order": "none"}, "notes_on_the_results": {"notes": ["Every transition is moved up by 1.15 eV, which makes the least direct gap 3.22 eV, as in HSE06. That is also its band gap, to within 0.02 eV.", "The transition across r²SCAN's least direct gap, at a point near k = (0.03, 0.03, −0.16), is forbidden or nearly so: its Kane energy 2|p|²/m is under 0.01 eV. The first transition at that point whose mean Kane energy is 1 eV or more lies 2.18 eV higher.", "The polarisations' onsets lie close together: their spread, from where one reaches 1 per μm to where all do, is 0.02 eV.", "Up to 10 eV, the mean ε₂, smoothed by 0.1 eV, has 5 peaks, of which the lowest in energy and the most prominent are 2.4 at 3.7 eV, 3.8 at 4.4 eV, 4.9 at 6.4 eV and 4.7 at 8.0 eV.", "Spin–orbit coupling, which is left out, narrows the band gap by 0.07 eV, and may move the onsets by as much."]}, "run_times": {"this_property": ["HSE06 single point with band energies (34 atoms, 30 k-points, bands at 8 k-points): 45 s on 32 vCPUs (AMD EPYC).", "r²SCAN single point with independent-particle optics (34 atoms, 36 k-points, 284 bands, k·p interpolation between the k-points): 54 s on 16 vCPUs (AMD EPYC).", "r²SCAN single point with independent-particle optics (34 atoms, 36 k-points, 1 k-point for the optics, 68 empty bands): 21 s on 16 vCPUs (AMD EPYC).", "Together these used 44 vCPU-minutes."]}}